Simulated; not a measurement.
{"formula": "Sc6MnGa5", "space_group": "Immm", "property": "plasma frequency and Fermi velocity", "method": {"name": "r²SCAN", "program": "The DFT code and BoltzTraP2 26.3.1", "known_error": "In our tests on 28 metals, its plasma frequencies missed the measured ones by 13% in the median and were mostly too high, most of all in the magnets Fe and FeSn, at 1.7 and 2.6 times the measured."}, "notes": ["BoltzTraP2 interpolated the bands from 2800 irreducible k-points. The sums over the Fermi surface are at 300 K, without spin–orbit coupling. The plasma frequency is Drude's, unscreened. All electrons are taken to have one mean free path λ, which isn't calculated. Correlations that make electrons heavier are left out.", "These are the figures of the magnetic order that is given, and can change much with that order.", "The remaining notes are on the crystal's structure and ground state.", "r²SCAN can give a metal moments that are too large, or that the real one lacks, and can choose the wrong order."], "values": {"plasma_frequency_eV": 3.1, "rms_fermi_velocity_1e5_m_per_s": 3.24, "resistivity_times_mean_free_path_1e-16_ohm_m2": 19.2, "lowest_plasma_frequency_eV": 2.91, "highest_plasma_frequency_eV": 3.2, "resistivity_times_mean_free_path_along_best_axis_1e-16_ohm_m2": 17.5, "resistivity_times_mean_free_path_along_worst_axis_1e-16_ohm_m2": 22.1, "spin_polarisation_of_current_percent": 46}, "structure": {"cell": {"a": 4.69, "b": 6.764, "c": 14.182}, "sites": [["Sc", "4g", 0, 0.2553, 0], ["Sc", "8l", 0, 0.2462, 0.3311], ["Mn", "2b", 0, 0.5, 0.5], ["Ga", "2c", 0.5, 0.5, 0], ["Ga", "4i", 0, 0, 0.1564], ["Ga", "4j", 0.5, 0, 0.3329]], "relaxed_in": "r²SCAN", "starting_structure": "a calculated one from the Alexandria database"}, "ground_state": {"method": "r²SCAN", "program": "dft", "energy_above_hull_meV_per_atom": 65, "magnetic_order": "ferromagnetic"}, "notes_on_the_results": {"notes": ["The plasma frequency is 3.20 eV along a, 3.19 along b and 2.91 along c, with a root mean square of 3.10.", "The resistivity times λ is 17.5 × 10⁻¹⁶ Ω m² along a, 18.7 along b and 22.1 along c, with a harmonic mean of 19.2.", "The mean plasma frequency is 2.65 eV for the majority spin and 1.61 eV for the minority spin, which add in squares. In these sums the two spins have 0.25 and 0.41 states per eV and atom, with root-mean-square velocities of 4.51 and 2.13 × 10⁵ m/s. With one relaxation time, the current's spin polarisation is 46%, in favour of the majority spin."]}, "run_times": {"this_property": ["r²SCAN single point with band energies, 13 runs (12 atoms, 576 k-points, spin-polarised): from 34 s (bands at 159 k-points) to 66 s (bands at 700 k-points) on 16 vCPUs (AMD EPYC), summing to 12 min.", "BoltzTraP2, band interpolation and Boltzmann transport, 5 runs (12 atoms, 13 bands): from 5 s (65 irreducible k-points) to 72 s (2,800 irreducible k-points) on 4 vCPUs (AMD EPYC), summing to 1.8 min.", "Together these used 3.2 vCPU-hours."]}}